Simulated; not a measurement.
{"formula": "Na2BaAl4Si4O16", "space_group": "Iba2", "property": "relaxed structure and formation energy", "method": {"name": "r²SCAN", "program": "dft", "known_error": "On oxides and halides in our tests, it missed measured formation enthalpies by 0.07 eV per atom and volumes by 1% on average. Its competing phases and elements may have used any of our builds. Put on one zero, their energies agreed within 0.13 meV per atom in nine of ten, but about one magnetic run in fifty ended in another state."}, "notes": ["A learned potential took the relaxation's first steps, and DFT finished it. No distortion of lower symmetry was looked for, except any that an order of spins or orbitals brings, so the crystal may be unstable against one.", "The hull is built from a list of measured and predicted phases of these elements, in the same method. Most of those were relaxed by a learned potential and then loosely by DFT, which in a few left the potential's cell as it was.", "A label such as Al1 counts that element's sites, in the structure's order.", "The gap in r²SCAN is typically 20 to 30% too narrow, by our tests."], "values": {"formation_energy_eV_per_atom": -3.13, "energy_above_hull_meV_per_atom": 0, "cohesive_energy_eV_per_atom": 6.19, "band_gap_eV": 5.52, "gap_is_direct": true, "least_direct_gap_eV": 5.52, "density_g_per_cm3": 3.07, "volume_Å3_per_atom": 13.23, "magnetic_order": "none", "dimensions_of_bonding": 3, "is_polar": true, "nearest_neighbours_Å": {"Si–O": 1.61, "Al–O": 1.73, "Na–O": 2.37, "Ba–O": 2.75}, "neighbours": {"Na": "6 O at 2.37 to 2.70 Å", "Ba": "10 O at 2.75 to 2.99 Å", "Al1 and Al2": "4 O at 1.73 to 1.76 Å [AlO₄ tetrahedron, angles 101 to 116°]", "Si1 and Si2": "4 O at 1.61 to 1.63 Å [SiO₄ tetrahedron, angles 105 to 113°]", "O1, O7 and O8": "1 Si at 1.61 to 1.63 Å, 1 Al at 1.73 to 1.76 Å (Si–O–Al 123 to 167°) and 1 Ba at 2.90 to 2.99 Å", "O2 and O3": "1 Si at 1.61 to 1.62 Å, 1 Al at 1.73 to 1.74 Å (Si–O–Al 136°) and 1 Na at 2.37 to 2.38 Å", "O4 and O5": "1 Si at 1.63 Å, 1 Al at 1.75 to 1.76 Å (Si–O–Al 144 to 145°), 1 Na at 2.53 to 2.62 Å and 1 Ba at 2.75 to 2.77 Å", "O6": "1 Si at 1.63 Å, 1 Al at 1.76 Å (Si–O–Al 134°) and 2 Na at 2.39 and 2.70 Å"}, "shortest_distances_of_other_pairs_Å": {"Al–Si": 2.97, "Na–Si": 3.12, "Na–Al": 3.14, "Ba–Si": 3.49, "Ba–Al": 3.53, "Na–Na": 3.55, "Al–Al": 3.92}, "lowest_mixture_of_other_formulas": [{"formula": "NaAlSiO4", "space_group": "Pca2_1", "share_of_atoms": 0.518, "formation_energy_eV_per_atom": -2.976, "structure_is_from": "the Materials Project"}, {"formula": "BaAl2Si2O8", "space_group": "P2_1/c", "share_of_atoms": 0.481, "formation_energy_eV_per_atom": -3.278, "structure_is_from": "the Materials Project"}], "energy_above_that_mixture_meV_per_atom": -9}, "measured": ["Measured at an unlisted temperature: a = 8.507 Å, b = 9.981 Å and c = 16.748 Å (Liferovich et al., The Canadian Mineralogist, 2006; COD 9004992). The relaxed volume is 0.5% larger. In the measured cell, the relaxed fractional coordinates put every atom within 0.04 Å of its measured place.", "Measured on BaNa2Al4Si4O16 (banalsite, Ibam): density 3.092 g/cm³ (298 K, X-ray diffraction).", "Measured on BaNa2Al4Si4O16 (banalsite, Ibam): density 3.065 g/cm³ (measured specific gravity, natural mineral).", "Measured: volume 13.29 Å³/atom (diffraction).", "Measured: volume 13.17 Å³/atom (diffraction)."], "structure": {"cell": {"a": 8.529, "b": 9.984, "c": 16.782}, "sites": [["Na", "8c", 0.0384, 0.1749, 0], ["Ba", "4a", 0, 0, 0.2502], ["Al", "8c", 0.0707, 0.3132, 0.3415], ["Al", "8c", 0.2223, 0.446, 0.0932], ["Si", "8c", 0.0775, 0.3062, 0.6582], ["Si", "8c", 0.2349, 0.4414, 0.9073], ["O", "8c", 0.0037, 0.2907, 0.7464], ["O", "8c", 0.0511, 0.3535, 0.0929], ["O", "8c", 0.0753, 0.3555, 0.9098], ["O", "8c", 0.122, 0.1513, 0.3737], ["O", "8c", 0.1269, 0.1552, 0.6309], ["O", "8c", 0.2137, 0.0116, 0.4968], ["O", "8c", 0.2229, 0.4119, 0.655], ["O", "8c", 0.2241, 0.4294, 0.3484]], "relaxed_in": "r²SCAN", "before_relaxation": {"source": "a measured one from the Crystallography Open Database", "space_group": "Iba2", "cell": {"a": 8.507, "b": 9.981, "c": 16.748}, "sites": [["Na", "8c", 0.0422, 0.1744, 0], ["Ba", "4a", 0, 0, 0.2498], ["Al", "8c", 0.0709, 0.3135, 0.341], ["Al", "8c", 0.2213, 0.4452, 0.0929], ["Si", "8c", 0.0787, 0.3065, 0.6583], ["Si", "8c", 0.2345, 0.4405, 0.9066], ["O", "8c", 0.0052, 0.2924, 0.7462], ["O", "8c", 0.0501, 0.3532, 0.0928], ["O", "8c", 0.0757, 0.3561, 0.9091], ["O", "8c", 0.1222, 0.1523, 0.373], ["O", "8c", 0.1285, 0.1548, 0.632], ["O", "8c", 0.2142, 0.0149, 0.4969], ["O", "8c", 0.2223, 0.4139, 0.6543], ["O", "8c", 0.2262, 0.4281, 0.3489]]}}, "notes_on_the_results": {"notes": ["Through its 6 O, Na shares edges with 1 Na, 2 Al and 2 Si, and corners with 2 Ba, 2 Al and 2 Si. Through its 10 O, Ba shares edges with 4 Al and 4 Si, and corners with 4 Na, 2 Al and 2 Si. Through its 4 O, Al1 shares edges with 1 Na and 1 Ba, and corners with 1 Ba and 4 Si. Through its 4 O, Al2 shares edges with 1 Na and 1 Ba, and corners with 2 Na and 4 Si. Through its 4 O, Si1 shares edges with 1 Na and 1 Ba, and corners with 1 Ba and 4 Al. Through its 4 O, Si2 shares edges with 1 Na and 1 Ba, and corners with 2 Na and 4 Al.", "The formation energy is relative to bcc Na, bcc Ba, fcc Al, diamond Si and O₂ molecules.", "No other structure of this formula was found to lie lower.", "The relaxed crystal is itself among the listed phases, one from the Materials Project, and the Materials Project or the COD lists a sample in its space group.", "No moments survive from a start with parallel spins.", "The band gap is direct, at Γ."]}, "run_times": {"relaxation_and_ground_state": ["The learned potential PET-MAD, first guess at the structure, which DFT may not use (54 atoms): 21 s on 4 vCPUs (AMD EPYC).", "r²SCAN single point, 2 runs (54 atoms): 20 s (16 k-points, spin-polarised) and 31 s (72 k-points) on 16 vCPUs (AMD EPYC).", "r²SCAN relaxation (54 atoms, 16 k-points, 5 steps): 20 s on 16 vCPUs (AMD EPYC).", "r²SCAN single point with band energies, 2 runs (54 atoms, 16 k-points): 18 s (bands at 4 k-points) and 60 s (bands at 46 k-points) on 16 vCPUs (AMD EPYC).", "Together these used 41 vCPU-minutes."]}}